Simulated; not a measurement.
{"formula": "Mg3Ag3Zn2", "space_group": "Immm", "property": "Bader charges", "method": {"name": "r²SCAN, with Bader's analysis of the density", "program": "our DFT code", "known_error": "In our tests on over 100 crystals, our DFT code's and VASP's mean charges of an element differed by 0.01 e in the median, and by about 0.3 e at most, in perchlorates, where our DFT code's match a calculation with all the electrons."}, "notes": ["Sites are numbered by element in the order of the structure's list, and are given only where an element's atoms differ by 0.05 e or more.", "A Bader charge is not an oxidation state: in a salt it's usually smaller, and in an alloy it also counts how the atoms share the space.", "Our own script averages the atoms' charges, and gives any maximum of the density on a bond between two like atoms of a non-metal or metalloid to those atoms.", "Electrons between the atoms, as in an electride, count as an atom's unless the density has a maximum there."], "caution": "The crystal's structure or ground state is in some doubt; see the notes after the results.", "structure": {"cell": {"a": 3.425, "b": 4.445, "c": 17.973}, "sites": [["Mg", "2a", 0, 0, 0], ["Mg", "4j", 0.5, 0, 0.3727], ["Ag", "2c", 0.5, 0.5, 0], ["Ag", "4j", 0.5, 0, 0.1326], ["Zn", "4i", 0, 0, 0.2474]], "relaxed_in": "r²SCAN", "starting_structure": "a calculated one from the Alexandria database"}, "values": {"mean_charges_e": {"Mg": 1.56, "Ag": -1.37, "Zn": -0.29}, "charges_of_unlike_sites_e": {"Ag1": -1.64, "Ag2": -1.24}, "mean_basin_volumes_Å3": {"Mg": 6.1, "Ag": 27.4, "Zn": 18.1}}, "ground_state": {"method": "r²SCAN", "program": "our DFT code", "energy_above_hull_meV_per_atom": 45, "magnetic_order": "none"}, "notes_on_the_results": {"notes": ["The remaining notes are on the crystal's structure and ground state.", "The crystal's relaxation moved far from the starting structure."]}, "run_times": {"this_property": ["Our DFT code, r²SCAN single point with Bader charges (8 atoms, 640 k-points): 28 s on 4 vCPUs (AMD EPYC)."]}}